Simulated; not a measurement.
{"material": "amorphous Al₀.₈Si₀.₂N₁.₀₇ on monolayer WSe₂", "family": "amorphous insulators on monolayer channels", "design": {"channel": "WSe2", "host": "Al", "guest": "Si", "share": 0.2, "nitrogen": 1}, "what": "one periodic stack of amorphous Al₀.₈Si₀.₂N₁.₀₇ and monolayer WSe₂, with two interfaces", "formula": "Al64W12H8N88Se24Si16", "method": "A stack is periodic, with one perfect trigonal prismatic sheet of 12 formula units between the two faces of a film of the insulator. The film was melted and quenched alone by the learned potential PET-MAD, with every mass set to 25 u, and four hydrogens on each face, which extra anions balance (two H₂O in an oxide). Restraints kept it within 21 Å, the anions apart, and each hydrogen on an anion near its face. That potential, with D3's dispersion, laid the sheet on the film and set the stack's height. Then r²SCAN+rVV10 relaxed its atoms for up to about eight steps at Γ, and r²SCAN at one other k-point lined up the sheet and the film's middle by the potentials at their atoms. The insulator's edges are medians over 6 cells of the glass alone, which PET-MAD quenched and r²SCAN relaxed. They are from PBE0 with 1/ε∞ of exact exchange, in one snapshot of PET-MAD's zero-point and 300 K vibrations. The sheet is cut from the 2H crystal, as r²SCAN+rVV10 relaxes that. Its edges are the free sheet's in HSE06, each moved as spin–orbit coupling moves r²SCAN's. The code is our DFT code, but for the crystal, the spin–orbit shifts and the glass's ε∞, which are VASP's.", "check_against_measurements": {"summary": "This method failed its check, against 20 barriers for holes by photoemission on MoS₂ and WS₂ of one or more layers. A change of insulator was 1.31 eV off (root mean square), where 0.5 was allowed and predicting no change gives 1.28. The values were 1.0 eV off, and the worst, one each of TiO₂ and ZnO, 2.5 eV. Three changes of channel on silica were 0.95 eV off, against 0.57. Six conduction edges by internal photoemission were from 0.4 eV too low to 1.4 eV too high. These figures are from before hydrogen was tethered to the anions in the melt. The channel's gap, which the barrier for electrons subtracts, is unchecked, as are the density, the permittivity and the bonds.", "properties": {}}, "caveats": ["The barriers rest on the dipoles of the film's faces, which the potential and the assumed amount of hydrogen set, and the standard errors leave that out. The potential feels no long-range field, and nothing keeps a film unpolarised. So a stack's barriers are for the film's middle, between faces whose own can differ by 2 eV. An insulator that is grown on a sheet may meet it quite differently, and its screening of the sheet's gap isn't included.", "A stack has a gap if r²SCAN gives it over 0.3 eV at its one k-point. The others are averaged in, and the mean is unsound if they are the majority.", "By our own rule, a cell is partly crystallised if its cations' strongest Bragg peak is over half a perfect crystal's. Glassy ones have 0.15 to 0.4 of it, and some lie between.", "The hybrid's gaps of these glasses can miss those of real films by about 2 eV either way. Silica's is 9.9 eV against a measured 8.9 (Afanas'ev and Stesmans, 2000).", "The quick quench leaves defects in some films, such as molecules of water, or silicon with under four anions."], "this_stack": {"electron_barrier_ev": 1.352, "hole_barrier_ev": 1.069, "r2scan_gap_at_one_k_point_ev": 1.495}, "mean_of_all_stacks": {"electron_barrier_ev": 1.267, "hole_barrier_ev": 1.153, "percent_with_a_gap": 100.0}, "partly_crystallised": false, "strongest_bragg_peak_of_the_cations": 0.273, "closest_pair_across_without_hydrogen": {"atoms": "Se–N", "angstrom": 3.01}, "hydrogens_on_no_anion": 0, "oxygens_with_two_or_more_hydrogens": 0, "silicons_with_under_four_anions": 2, "quench_ps": 14.1, "structure_from_learned_potential": {"lattice_angstrom": [[11.424, 0.0, 0.0], [-5.712, 9.894, 0.0], [0.0, 0.0, 26.143]], "sites_fractional": [["W", 0.1996, 0.7041, 0.0568], ["Se", 0.8676, 0.3715, 0.9937], ["Se", 0.8658, 0.3713, 0.1202], ["W", 0.3681, 0.0385, 0.0575], ["Se", 0.0335, 0.7052, 0.9932], ["Se", 0.0337, 0.7043, 0.1209], ["W", 0.2004, 0.205, 0.0585], ["Se", 0.867, 0.8717, 0.9938], ["Se", 0.867, 0.8712, 0.1214], ["W", 0.3676, 0.5411, 0.0579], ["Se", 0.0336, 0.2043, 0.9948], ["Se", 0.0338, 0.2054, 0.1219], ["W", 0.5343, 0.8715, 0.0567], ["Se", 0.2001, 0.5371, 0.9935], ["Se", 0.2001, 0.5392, 0.1213], ["W", 0.5367, 0.3729, 0.0584], ["Se", 0.2006, 0.0377, 0.9949], ["Se", 0.2009, 0.0375, 0.1214], ["W", 0.7006, 0.7049, 0.0574], ["Se", 0.371, 0.3745, 0.9968], ["Se", 0.3683, 0.3742, 0.1211], ["W", 0.8672, 0.0378, 0.0578], ["Se", 0.534, 0.7047, 0.9933], ["Se", 0.5346, 0.7065, 0.1212], ["W", 0.7001, 0.2043, 0.0571], ["Se", 0.3672, 0.8717, 0.9933], ["Se", 0.3666, 0.8701, 0.1198], ["W", 0.8671, 0.5389, 0.0571], ["Se", 0.5341, 0.2056, 0.9939], ["Se", 0.5344, 0.2049, 0.1211], ["W", 0.0329, 0.8708, 0.0576], ["Se", 0.7006, 0.538, 0.9935], ["Se", 0.7019, 0.5396, 0.1217], ["W", 0.034, 0.3717, 0.0576], ["Se", 0.7015, 0.0384, 0.9933], ["Se", 0.7003, 0.0379, 0.1206], ["Si", 0.6182, 0.4195, 0.6526], ["N", 0.0716, 0.5772, 0.5127], ["Al", 0.1797, 0.6485, 0.5683], ["Al", 0.1112, 0.7545, 0.758], ["Al", 0.1093, 0.8419, 0.4405], ["Al", 0.4749, 0.1705, 0.2515], ["Al", 0.136, 0.121, 0.6565], ["N", 0.6833, 0.2276, 0.5875], ["N", 0.7494, 0.4805, 0.607], ["Si", 0.6177, 0.4354, 0.8248], ["Al", 0.9032, 0.8353, 0.7101], ["N", 0.2226, 0.9017, 0.7147], ["Al", 0.2051, 0.3329, 0.7403], ["N", 0.666, 0.2752, 0.2797], ["Al", 0.3344, 0.6424, 0.3512], ["Si", 0.5981, 0.5726, 0.7378], ["Al", 0.5141, 0.6932, 0.4307], ["N", 0.0396, 0.4048, 0.4328], ["Al", 0.8499, 0.9474, 0.6135], ["N", 0.6937, 0.0722, 0.7289], ["Al", 0.4066, 0.2895, 0.3987], ["Al", 0.4746, 0.9443, 0.5214], ["N", 0.4076, 0.278, 0.2335], ["N", 0.2167, 0.8037, 0.6038], ["N", 0.2512, 0.3635, 0.8133], ["N", 0.5019, 0.3922, 0.3368], ["N", 0.9504, 0.6234, 0.2917], ["Al", 0.8555, 0.577, 0.7111], ["N", 0.4049, 0.422, 0.4398], ["Al", 0.0474, 0.1574, 0.533], ["Al", 0.7323, 0.3081, 0.4303], ["N", 0.4754, 0.9938, 0.6525], ["N", 0.941, 0.7276, 0.6627], ["N", 0.7727, 0.6734, 0.745], ["N", 0.9996, 0.5679, 0.7418], ["N", 0.4937, 0.1453, 0.7521], ["Si", 0.6796, 0.2202, 0.7443], ["N", 0.5409, 0.375, 0.5209], ["N", 0.7281, 0.7608, 0.6043], ["N", 0.1575, 0.5511, 0.3285], ["Al", 0.9576, 0.3893, 0.5028], ["N", 0.2394, 0.1528, 0.365], ["Al", 0.044, 0.3442, 0.6083], ["N", 0.925, 0.3184, 0.6607], ["Al", 0.8551, 0.4137, 0.2828], ["N", 0.6617, 0.0191, 0.523], ["Si", 0.9456, 0.2606, 0.8011], ["Al", 0.1363, 0.1786, 0.8389], ["N", 0.2147, 0.0627, 0.822], ["N", 0.9458, 0.0047, 0.6781], ["N", 0.5006, 0.2884, 0.8545], ["N", 0.5864, 0.5403, 0.6738], ["Al", 0.5889, 0.9529, 0.7931], ["Al", 0.8411, 0.9513, 0.846], ["N", 0.2391, 0.2496, 0.8989], ["N", 0.1774, 0.2972, 0.6342], ["Al", 0.1925, 0.5634, 0.4646], ["N", 0.5149, 0.0306, 0.2308], ["N", 0.6622, 0.8702, 0.833], ["N", 0.0151, 0.8548, 0.7664], ["N", 0.8004, 0.1795, 0.4238], ["Si", 0.8232, 0.5985, 0.3996], ["Si", 0.9808, 0.2301, 0.4253], ["N", 0.9176, 0.3178, 0.3259], ["Al", 0.5938, 0.8549, 0.3449], ["N", 0.5545, 0.6496, 0.5011], ["Al", 0.847, 0.7071, 0.8106], ["N", 0.4719, 0.9879, 0.8436], ["N", 0.1573, 0.7893, 0.8275], ["N", 0.2624, 0.929, 0.3952], ["N", 0.5493, 0.2213, 0.4019], ["Al", 0.083, 0.3824, 0.2907], ["N", 0.2451, 0.7695, 0.2414], ["Al", 0.564, 0.6632, 0.6358], ["Al", 0.9289, 0.6026, 0.494], ["N", 0.2521, 0.2407, 0.541], ["Al", 0.4374, 0.265, 0.7222], ["N", 0.5522, 0.5436, 0.8574], ["N", 0.0642, 0.9265, 0.3191], ["N", 0.7139, 0.3712, 0.6978], ["N", 0.9394, 0.2497, 0.5495], ["N", 0.6733, 0.5637, 0.4287], ["N", 0.2639, 0.5011, 0.5119], ["Al", 0.3434, 0.3387, 0.5983], ["Al", 0.0912, 0.1307, 0.3279], ["Al", 0.8826, 0.1469, 0.6931], ["Al", 0.6164, 0.9648, 0.6686], ["N", 0.3634, 0.0488, 0.3005], ["Si", 0.4073, 0.6156, 0.5409], ["Si", 0.5505, 0.4908, 0.4758], ["N", 0.1462, 0.5279, 0.6187], ["N", 0.0181, 0.2715, 0.742], ["N", 0.7069, 0.0135, 0.3109], ["N", 0.4151, 0.8398, 0.7604], ["Si", 0.2343, 0.0061, 0.3399], ["N", 0.8588, 0.7002, 0.5302], ["N", 0.9569, 0.1042, 0.3752], ["Al", 0.3497, 0.3201, 0.2911], ["Al", 0.8579, 0.9029, 0.399], ["Al", 0.992, 0.4678, 0.3725], ["Al", 0.2635, 0.355, 0.4861], ["N", 0.9558, 0.1314, 0.8339], ["N", 0.6771, 0.8749, 0.4152], ["Al", 0.148, 0.098, 0.4317], ["Al", 0.6007, 0.5701, 0.3614], ["Si", 0.4143, 0.075, 0.4275], ["Al", 0.5264, 0.6864, 0.8277], ["N", 0.3265, 0.1439, 0.4542], ["N", 0.4791, 0.9748, 0.4494], ["Al", 0.9887, 0.8828, 0.5135], ["Al", 0.6223, 0.3243, 0.3422], ["N", 0.7973, 0.4419, 0.3753], ["Al", 0.3877, 0.8219, 0.6208], ["N", 0.5397, 0.4165, 0.7653], ["N", 0.7649, 0.0471, 0.6251], ["N", 0.393, 0.7618, 0.5524], ["N", 0.3388, 0.6461, 0.8426], ["N", 0.0446, 0.4257, 0.8298], ["N", 0.9237, 0.978, 0.5474], ["Al", 0.6707, 0.0148, 0.4531], ["N", 0.4928, 0.7687, 0.6625], ["N", 0.9999, 0.924, 0.4408], ["Al", 0.1288, 0.8484, 0.6526], ["Al", 0.3839, 0.2015, 0.5186], ["Si", 0.0859, 0.8925, 0.8314], ["N", 0.4018, 0.0566, 0.5522], ["Al", 0.6891, 0.3723, 0.546], ["Al", 0.911, 0.47, 0.8063], ["Al", 0.4289, 0.1237, 0.8243], ["Al", 0.3783, 0.9028, 0.2779], ["N", 0.9298, 0.8527, 0.8581], ["Si", 0.2131, 0.49, 0.8296], ["N", 0.8107, 0.7168, 0.3547], ["N", 0.5232, 0.6537, 0.7598], ["Al", 0.7941, 0.3487, 0.6381], ["N", 0.4645, 0.2766, 0.6403], ["Al", 0.1806, 0.0216, 0.7501], ["N", 0.8046, 0.4047, 0.4917], ["N", 0.2516, 0.5119, 0.715], ["Al", 0.8322, 0.6698, 0.6032], ["Al", 0.3682, 0.8464, 0.3999], ["N", 0.0924, 0.2104, 0.464], ["N", 0.5098, 0.6606, 0.356], ["Al", 0.1095, 0.6262, 0.2712], ["Si", 0.7587, 0.1289, 0.5692], ["Al", 0.3279, 0.8051, 0.8271], ["Al", 0.2731, 0.4958, 0.645], ["N", 0.1739, 0.2895, 0.291], ["Si", 0.9487, 0.7585, 0.3155], ["Al", 0.0567, 0.4512, 0.7065], ["Si", 0.2291, 0.9424, 0.5675], ["N", 0.2448, 0.1903, 0.7204], ["N", 0.7922, 0.5279, 0.8278], ["Al", 0.4049, 0.9695, 0.7188], ["N", 0.8026, 0.2842, 0.7912], ["Al", 0.827, 0.1451, 0.3514], ["N", 0.3358, 0.6808, 0.4238], ["N", 0.1479, 0.8817, 0.5107], ["N", 0.167, 0.0033, 0.6154], ["N", 0.4209, 0.8308, 0.3346], ["Al", 0.4085, 0.69, 0.7271], ["Al", 0.3914, 0.3665, 0.8561], ["N", 0.4167, 0.5357, 0.5976], ["Al", 0.7283, 0.759, 0.5338], ["Al", 0.6635, 0.1113, 0.2712], ["N", 0.9803, 0.6623, 0.4263], ["N", 0.0096, 0.4502, 0.2402], ["Al", 0.4984, 0.1362, 0.6126], ["H", 0.516, 0.9933, 0.1958], ["H", 0.0087, 0.445, 0.2015], ["H", 0.2179, 0.8042, 0.2105], ["H", 0.3343, 0.2403, 0.2064], ["H", 0.2513, 0.1866, 0.923], ["H", 0.201, 0.297, 0.9206], ["H", 0.5942, 0.5664, 0.8931], ["H", 0.5107, 0.0065, 0.8797]]}, "structure_after_r2scan": {"lattice_angstrom": [[11.424, 0.0, 0.0], [-5.712, 9.894, 0.0], [0.0, 0.0, 26.143]], "sites_fractional": [["W", 0.2033, 0.7209, 0.0575], ["Se", 0.8719, 0.3891, 0.994], ["Se", 0.8693, 0.3881, 0.1211], ["W", 0.373, 0.0563, 0.0583], ["Se", 0.0373, 0.7222, 0.9936], ["Se", 0.0378, 0.7208, 0.1223], ["W", 0.2054, 0.2229, 0.0593], ["Se", 0.8712, 0.8884, 0.9947], ["Se", 0.8715, 0.8885, 0.1228], ["W", 0.3722, 0.5584, 0.0589], ["Se", 0.038, 0.2221, 0.9954], ["Se", 0.0385, 0.2228, 0.1229], ["W", 0.5394, 0.889, 0.0577], ["Se", 0.2049, 0.5548, 0.9939], ["Se", 0.2047, 0.5567, 0.1224], ["W", 0.5406, 0.3896, 0.0593], ["Se", 0.2042, 0.0536, 0.996], ["Se", 0.2052, 0.0546, 0.1226], ["W", 0.7047, 0.7222, 0.0587], ["Se", 0.3758, 0.3929, 0.997], ["Se", 0.373, 0.3917, 0.1226], ["W", 0.872, 0.0553, 0.0587], ["Se", 0.5387, 0.7222, 0.9941], ["Se", 0.5389, 0.724, 0.1227], ["W", 0.7041, 0.2213, 0.0575], ["Se", 0.3718, 0.8889, 0.9939], ["Se", 0.3704, 0.8871, 0.1205], ["W", 0.8716, 0.5564, 0.0579], ["Se", 0.5383, 0.2232, 0.994], ["Se", 0.5396, 0.2221, 0.1224], ["W", 0.037, 0.887, 0.0587], ["Se", 0.7047, 0.5558, 0.9944], ["Se", 0.7063, 0.5564, 0.1229], ["W", 0.0386, 0.3893, 0.0585], ["Se", 0.7062, 0.0554, 0.9938], ["Se", 0.7059, 0.0561, 0.1218], ["Si", 0.6179, 0.416, 0.6526], ["N", 0.0717, 0.5741, 0.5119], ["Al", 0.1795, 0.6453, 0.5676], ["Al", 0.1115, 0.7515, 0.7584], ["Al", 0.1079, 0.8377, 0.4405], ["Al", 0.474, 0.168, 0.2513], ["Al", 0.1333, 0.116, 0.6563], ["N", 0.6825, 0.224, 0.5874], ["N", 0.7491, 0.4764, 0.607], ["Si", 0.6165, 0.4324, 0.8244], ["Al", 0.9021, 0.8305, 0.7104], ["N", 0.2207, 0.8992, 0.7148], ["Al", 0.2032, 0.3282, 0.7408], ["N", 0.6656, 0.2725, 0.2793], ["Al", 0.3338, 0.6395, 0.3508], ["Si", 0.599, 0.5702, 0.7373], ["Al", 0.5145, 0.6916, 0.4304], ["N", 0.0389, 0.4009, 0.4323], ["Al", 0.8478, 0.9426, 0.6133], ["N", 0.6918, 0.0688, 0.7289], ["Al", 0.4061, 0.2849, 0.3982], ["Al", 0.4731, 0.9413, 0.5212], ["N", 0.4097, 0.2776, 0.2321], ["N", 0.2164, 0.8004, 0.6038], ["N", 0.2498, 0.36, 0.8134], ["N", 0.5014, 0.389, 0.3365], ["N", 0.9486, 0.6175, 0.2916], ["Al", 0.8551, 0.5728, 0.7112], ["N", 0.4036, 0.4164, 0.4395], ["Al", 0.0479, 0.1546, 0.5333], ["Al", 0.7315, 0.3043, 0.4302], ["N", 0.4744, 0.9904, 0.652], ["N", 0.9398, 0.7237, 0.6627], ["N", 0.7729, 0.6693, 0.7453], ["N", 0.9987, 0.5645, 0.7427], ["N", 0.4928, 0.1425, 0.7517], ["Si", 0.6782, 0.2176, 0.7439], ["N", 0.5408, 0.3712, 0.5203], ["N", 0.726, 0.7566, 0.6037], ["N", 0.1561, 0.5478, 0.3285], ["Al", 0.9575, 0.3858, 0.5025], ["N", 0.2366, 0.1474, 0.3658], ["Al", 0.0408, 0.3402, 0.6083], ["N", 0.9236, 0.3147, 0.6612], ["Al", 0.855, 0.4091, 0.2809], ["N", 0.6603, 0.0163, 0.5229], ["Si", 0.9438, 0.2565, 0.8013], ["Al", 0.135, 0.1751, 0.8396], ["N", 0.2131, 0.0601, 0.8222], ["N", 0.9433, 0.9997, 0.6785], ["N", 0.499, 0.2855, 0.8542], ["N", 0.5876, 0.5378, 0.6732], ["Al", 0.5874, 0.9497, 0.7926], ["Al", 0.8392, 0.9477, 0.8459], ["N", 0.2398, 0.2493, 0.8996], ["N", 0.1736, 0.2917, 0.6335], ["Al", 0.1919, 0.5592, 0.4637], ["N", 0.5138, 0.028, 0.2309], ["N", 0.6606, 0.8668, 0.8324], ["N", 0.0142, 0.8508, 0.7672], ["N", 0.8002, 0.1761, 0.4237], ["Si", 0.8219, 0.5939, 0.3995], ["Si", 0.9801, 0.2265, 0.4251], ["N", 0.9167, 0.3143, 0.3249], ["Al", 0.5935, 0.8521, 0.3444], ["N", 0.5534, 0.6454, 0.5009], ["Al", 0.8462, 0.7036, 0.8112], ["N", 0.4718, 0.9851, 0.8428], ["N", 0.1575, 0.7874, 0.8278], ["N", 0.2613, 0.9252, 0.3948], ["N", 0.5486, 0.2168, 0.4011], ["Al", 0.083, 0.3793, 0.2904], ["N", 0.245, 0.7654, 0.2412], ["Al", 0.5618, 0.6591, 0.6354], ["Al", 0.9282, 0.5988, 0.494], ["N", 0.2512, 0.2369, 0.5404], ["Al", 0.4349, 0.2608, 0.722], ["N", 0.5506, 0.5407, 0.8567], ["N", 0.0625, 0.9205, 0.3187], ["N", 0.7134, 0.3665, 0.6977], ["N", 0.9379, 0.2462, 0.5493], ["N", 0.6722, 0.5601, 0.4285], ["N", 0.2641, 0.4976, 0.5109], ["Al", 0.3407, 0.3339, 0.5983], ["Al", 0.0923, 0.1301, 0.328], ["Al", 0.881, 0.143, 0.693], ["Al", 0.6153, 0.9615, 0.6685], ["N", 0.3604, 0.046, 0.2999], ["Si", 0.4058, 0.6113, 0.5407], ["Si", 0.5492, 0.4866, 0.4752], ["N", 0.144, 0.524, 0.6178], ["N", 0.0163, 0.2668, 0.7422], ["N", 0.7076, 0.0101, 0.3103], ["N", 0.4123, 0.8354, 0.7598], ["Si", 0.2322, 0.0024, 0.3398], ["N", 0.8579, 0.696, 0.5303], ["N", 0.9573, 0.1027, 0.375], ["Al", 0.3524, 0.3212, 0.2898], ["Al", 0.8573, 0.8996, 0.399], ["Al", 0.9904, 0.463, 0.3719], ["Al", 0.2627, 0.3515, 0.4858], ["N", 0.9546, 0.1284, 0.8349], ["N", 0.6771, 0.8716, 0.4152], ["Al", 0.1484, 0.0943, 0.4323], ["Al", 0.5998, 0.5672, 0.361], ["Si", 0.4139, 0.071, 0.427], ["Al", 0.5247, 0.6827, 0.8268], ["N", 0.3271, 0.1401, 0.4538], ["N", 0.4787, 0.9714, 0.449], ["Al", 0.9874, 0.879, 0.5135], ["Al", 0.6231, 0.3225, 0.3419], ["N", 0.7975, 0.4381, 0.3758], ["Al", 0.3868, 0.8181, 0.6206], ["N", 0.5412, 0.4135, 0.7643], ["N", 0.7648, 0.0445, 0.6253], ["N", 0.391, 0.7576, 0.552], ["N", 0.3378, 0.6423, 0.8417], ["N", 0.0434, 0.4223, 0.8295], ["N", 0.9236, 0.9753, 0.5474], ["Al", 0.6702, 0.0109, 0.4528], ["N", 0.4921, 0.7658, 0.6621], ["N", 0.9993, 0.9206, 0.4407], ["Al", 0.1271, 0.8444, 0.6525], ["Al", 0.3833, 0.1983, 0.5183], ["Si", 0.0847, 0.8893, 0.8316], ["N", 0.4008, 0.0538, 0.5518], ["Al", 0.6888, 0.3691, 0.5459], ["Al", 0.9091, 0.4663, 0.807], ["Al", 0.4275, 0.1205, 0.8242], ["Al", 0.3767, 0.9002, 0.2781], ["N", 0.9285, 0.85, 0.8585], ["Si", 0.2119, 0.4864, 0.8288], ["N", 0.8094, 0.7117, 0.3544], ["N", 0.5232, 0.651, 0.7588], ["Al", 0.7939, 0.3456, 0.6378], ["N", 0.4636, 0.2733, 0.6407], ["Al", 0.178, 0.0181, 0.7503], ["N", 0.8044, 0.401, 0.4916], ["N", 0.2494, 0.506, 0.7148], ["Al", 0.8308, 0.6661, 0.6034], ["Al", 0.3667, 0.8421, 0.3997], ["N", 0.0912, 0.2066, 0.4639], ["N", 0.5097, 0.6583, 0.3556], ["Al", 0.1088, 0.6219, 0.2709], ["Si", 0.7576, 0.1253, 0.5693], ["Al", 0.327, 0.8012, 0.827], ["Al", 0.2689, 0.4904, 0.6445], ["N", 0.176, 0.288, 0.2911], ["Si", 0.9471, 0.7527, 0.3151], ["Al", 0.0536, 0.4448, 0.708], ["Si", 0.2283, 0.9389, 0.5675], ["N", 0.2423, 0.1864, 0.7201], ["N", 0.7909, 0.5245, 0.8284], ["Al", 0.4027, 0.9659, 0.7185], ["N", 0.8014, 0.2809, 0.7909], ["Al", 0.827, 0.1425, 0.3509], ["N", 0.3353, 0.6772, 0.4233], ["N", 0.1472, 0.879, 0.5106], ["N", 0.1662, 1.0, 0.6154], ["N", 0.4207, 0.8289, 0.3346], ["Al", 0.407, 0.6858, 0.7265], ["Al", 0.3903, 0.3644, 0.8565], ["N", 0.4136, 0.5302, 0.5975], ["Al", 0.7265, 0.7529, 0.5334], ["Al", 0.6614, 0.1073, 0.2715], ["N", 0.9786, 0.6593, 0.4263], ["N", 0.01, 0.4463, 0.2392], ["Al", 0.4976, 0.1328, 0.6123], ["H", 0.5143, 0.9872, 0.1966], ["H", 0.0147, 0.4421, 0.2007], ["H", 0.2171, 0.8002, 0.2105], ["H", 0.3324, 0.236, 0.2065], ["H", 0.2542, 0.1873, 0.9233], ["H", 0.2, 0.2954, 0.9208], ["H", 0.5937, 0.5638, 0.8923], ["H", 0.5105, 0.0034, 0.879]]}, "definitions": "The barrier for holes is the channel's valence edge less the insulator's, and that for electrons is the insulator's conduction edge less the channel's. By our own rule, the glass's valence edge passes over one filled level for every 20 anions, which in oxides usually puts it 0.2 to 0.7 eV under the highest, and with nitrogen can put it further. Its conduction edge passes over up to as many empty levels that are spread over fewer than ten atoms.", "run_times": ["r²SCAN and HSE06 on the channel in our DFT code, 2 runs (3 to 12 atoms): 24 to 45 s each on 16 vCPUs (AMD EPYC, Intel Xeon).", "melt, quench and vibrations of the glass with PET-MAD, 6 runs (124 atoms): 2,650 to 3,877 s each on 4 vCPUs (AMD EPYC).", "r²SCAN relaxation of the glass in our DFT code, 6 runs (124 atoms): 91 to 128 s each on 16 vCPUs (AMD EPYC, Intel Xeon).", "levels of the glass in our DFT code, once with HSE06 and twice with dielectric-dependent PBE0, 6 runs (124 atoms): 91 to 325 s each on 16 vCPUs (AMD EPYC).", "melt and quench of the film with PET-MAD, 16 runs (176 atoms): 1,138 to 3,242 s each on 4 vCPUs (AMD EPYC, Intel Xeon).", "relaxation of the sheet on the film with PET-MAD and D3, 16 runs (212 atoms): 374 to 795 s each on 4 vCPUs (AMD EPYC, Intel Xeon).", "r²SCAN+rVV10 relaxation of the stack in our DFT code, 16 runs (212 atoms): 62 to 147 s each on 16 vCPUs (AMD EPYC, Intel Xeon)."]}